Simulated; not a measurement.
{"formula": "PrCd3P3", "space_group": "P6_3/mmc", "property": "effective masses", "method": {"name": "r²SCAN without spin–orbit coupling or phonons, as the bare bands' conductivity masses, averaged over each edge's carriers at 300 K", "program": "Our DFT code and BoltzTraP2 26.3.1", "known_error": "We have no test with 4f electrons in the core, and in our tests against HSE06 with spin–orbit coupling, r²SCAN's mean masses were 8% off for the electrons of 12 semiconductors and 13% off for the holes of nine, which were mostly too light."}, "notes": ["A carrier's mass is the harmonic mean over directions.", "The distance to the next band is the least at one k-point, among the states within 0.1 eV of the edge.", "Real 4f levels, which are left out, can lie within the gap, and then take the place of a band edge.", "Spin–orbit coupling splits a degenerate valence top, and can make the holes' density-of-states mass lighter.", "The remaining notes are on the crystal's structure and ground state.", "Pr is calculated as trivalent, with its 4f electrons held in the core, so their moment and levels are left out. Its PAW file is pslibrary's, regenerated with an added f projector that was set by agreement with VASP."], "structure": {"cell": {"a": 4.294, "c": 21.169}, "sites": [["Pr", "2a", 0, 0, 0], ["Cd", "2c", "1/3", "2/3", 0.25], ["Cd", "4f", "1/3", "2/3", 0.6274], ["P", "2d", "1/3", "2/3", 0.75], ["P", "4f", "1/3", "2/3", 0.0792]], "relaxed_in": "r²SCAN", "starting_structure": "a measured one from the Crystallography Open Database"}, "values": {"electron_mass_mₑ": 0.56, "electron_masses_by_direction_mₑ": {"in the ab plane": 0.47, "along c": 0.85}, "electron_density_of_states_mass_mₑ": 1.5, "effective_density_of_conduction_states_at_300_K_per_cm3": 4.5e+19, "conduction_bottom_at": "M", "distance_to_the_next_conduction_band_eV": 0.0, "hole_mass_mₑ": 0.45, "hole_masses_by_direction_mₑ": {"in the ab plane": 0.35, "along c": 1.1}, "hole_density_of_states_mass_mₑ": 0.77, "effective_density_of_valence_states_at_300_K_per_cm3": 1.7e+19, "valence_top_at": "Γ", "distance_to_the_next_valence_band_eV": 0.0}, "ground_state": {"method": "r²SCAN", "program": "our DFT code", "energy_above_hull_meV_per_atom": 0, "magnetic_order_without_4f_moments": "none"}, "notes_on_the_results": {"notes": ["Two bands meet at the valence top.", "The remaining notes are on the crystal's structure and ground state.", "At its size, the gap in r²SCAN is typically 20 to 40% too narrow, by our tests, and can be under half the real one."]}, "run_times": {"this_property": ["Our DFT code, r²SCAN single point with band energies (14 atoms, 98 k-points, bands at 28 k-points): 18 s on 4 vCPUs (AMD EPYC).", "Our DFT code, r²SCAN single point with band energies, 5 runs (14 atoms, 98 k-points): from 11 s (bands at 108 k-points) to 38 s (bands at 320 k-points) on 16 vCPUs, summing to 1.7 min.", "BoltzTraP2, band interpolation and Boltzmann transport (14 atoms, 6 bands, 397 irreducible k-points): 18 s on 4 vCPUs (AMD EPYC).", "Together these used 29 vCPU-minutes."]}}